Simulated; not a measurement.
{"formula": "Tl2ZnSnF6", "space_group": "R-3", "property": "refractive index and optical absorption", "method": {"name": "r²SCAN by independent particles, moved to HSE06's gap, without excitons, local fields, phonons or spin–orbit coupling", "program": "dft", "known_error": "In our tests on 54 crystals with direct gaps over 1.2 eV, it missed the refractive index measured below the gap by 3% on average, while Abbe numbers were about a quarter too high, and absorption near the edge was often only half the measured."}, "notes": ["If p, d or f levels of Tl form a band edge, spin–orbit coupling mixes them, which can brighten a weak or forbidden transition, though not one that parity forbids.", "The onsets share the error of HSE06's gap. In our tests on ten halides of Tl or Pb, HSE06 without spin–orbit coupling missed the measured gap by 0.3 eV on average, either way.", "In our tests on five halides of Tl or Pb, HSE06's gap with the coupling was 0.4 to 1.0 eV narrower than the measured one.", "Coordinates of k are in the reciprocal axes of the conventional cell.", "The remaining notes are on the crystal's structure and ground state.", "Without spin–orbit coupling, the gap in r²SCAN of a halide of Tl or Pb is typically about 10% too narrow.", "With spin–orbit coupling a gap in r²SCAN is usually too narrow, so it needn't be nearer the real one than the gap without."], "caution": "Some of these results are doubtful; see the notes after them.", "structure": {"cell": {"a": 6.273, "c": 14.71}, "sites": [["Tl", "6c", 0, 0, 0.2444], ["Zn", "3a", 0, 0, 0], ["Sn", "3b", 0, 0, 0.5], ["F", "18f", 0.0336, 0.4766, 0.7481]], "relaxed_in": "r²SCAN", "starting_structure": "a calculated one from the Alexandria database"}, "values": {"refractive_index_at_long_wavelengths": 1.9, "electronic_permittivity": 3.6, "refractive_index_at_589_nm": 1.96, "refractive_index_at_589_nm_by_polarisation": {"across c": 1.95, "along c": 1.98}, "birefringence_at_long_wavelengths": 0.02, "birefringence_at_589_nm": 0.03, "abbe_number": 20, "onset_of_direct_absorption_at_1_per_μm_eV": 3.74, "onset_above_band_gap_eV": 0.04, "onset_of_direct_absorption_at_10_per_μm_eV": 3.92, "direct_absorption_at_589_nm_per_μm": 0, "efficiency_of_an_ideal_solar_cell_0.5_μm_thick_by_direct_absorption_percent": 0.4}, "ground_state": {"method": "r²SCAN", "program": "dft", "energy_above_hull_meV_per_atom": 71, "magnetic_order": "none"}, "notes_on_the_results": {"notes": ["Every transition is moved up by 0.81 eV, which makes the least direct gap 3.74 eV, as in HSE06. The band gap in HSE06 is 3.70 eV, and without phonons nothing is absorbed between the two.", "The transition across r²SCAN's least direct gap, at a point near k = (0.26, 0.22, 1.46), is weak: its Kane energy 2|p|²/m is 0.59 eV, as a mean over polarisations (0.43 across c and 0.91 along c). The first transition at that point whose mean Kane energy is 1 eV or more lies 1.85 eV higher.", "Up to 11 eV, the mean ε₂, smoothed by 0.1 eV, has peaks of 3.6 at 5.8 eV, 4.8 at 7.7 eV, 4.6 at 8.8 eV and 2.7 at 10.4 eV.", "Spin–orbit coupling, which is left out, narrows the least direct gap by 0.17 eV, and may move the onsets by as much."]}, "run_times": {"this_property": ["HSE06 single point with band energies (10 atoms, 4×4×4 k-mesh, bands at 2 k-points): 28 s on 16 vCPUs (Intel Xeon).", "r²SCAN single point with independent-particle optics (10 atoms, 98 k-points, 82 bands, k·p interpolation between the k-points): 43 s on 4 vCPUs (Intel Xeon).", "r²SCAN single point with independent-particle optics (10 atoms, 98 k-points, 1 k-point for the optics, 18 empty bands): 12 s on 4 vCPUs (Intel Xeon).", "Together these used 11 vCPU-minutes."]}}